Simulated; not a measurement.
{"formula": "CrV2Te6", "space_group": "C2/m", "property": "band gap", "method": {"name": "HSE06, without phonons or spin–orbit coupling", "program": "dft", "known_error": "In our tests HSE06 left no gap in two magnets that are measured to have one of about 1 eV or more."}, "notes": ["The calculation keeps the crystal's symmetry, so it could miss a gap that needs orbitals or charges to order, or atoms to pair.", "The remaining notes are on the crystal's structure and ground state.", "r²SCAN+rVV10 can give a metal moments that are too large, or that the real one lacks, and can choose the wrong order."], "caution": "Some of these results are doubtful; see the notes after them.", "structure": {"cell": {"a": 17.165, "b": 3.655, "c": 7.945, "beta": 107.15}, "sites": [["Cr", "2a", 0, 0, 0], ["V", "4i", 0.3238, 0, 0.6469], ["Te", "4i", 0.1649, 0, 0.0931], ["Te", "4i", 0.1626, 0, 0.5935], ["Te", "4i", 0.4928, 0, 0.7481]], "relaxed_in": "r²SCAN+rVV10", "starting_structure": "a calculated one from the Alexandria database"}, "values": {"band_gap_eV": 0.0}, "ground_state": {"method": "r²SCAN+rVV10", "program": "dft", "energy_above_hull_meV_per_atom": 79, "band_gap_eV": 0.0, "band_gap_with_spin_orbit_eV": 0.0, "magnetic_order": "ferromagnetic", "kind_of_order_is_decided_in_this_method": false}, "notes_on_the_results": {"notes": ["Neither spin has a gap at the Fermi level in HSE06.", "HSE06's state is the lower of two that were found with the d or f orbitals filled differently, by 4 meV per atom.", "The remaining notes are on the crystal's structure and ground state.", "Another structure of this formula, one from OQMD in space group C2/m too but with its atoms arranged differently, lies 12 meV per atom below the crystal.", "The magnetic order is undecided, since the lowest states are too close to rank with confidence."]}, "run_times": {"this_property": ["HSE06 single point with band energies, 2 runs (9 atoms, 80 k-points, bands at 11 k-points, spin-polarised): 1.9 to 4.0 min each on 16 vCPUs (AMD EPYC).", "PBEsol+U single point, 6 runs (9 atoms, 15 k-points, spin-polarised): 11 to 14 s each on 4 vCPUs (AMD EPYC), summing to 76 s.", "PBEsol+U search for the lowest filling of the orbitals (9 atoms, 15 k-points, spin-polarised, light settings): 4.2 min on 4 vCPUs (AMD EPYC).", "Together these used 1.9 vCPU-hours."]}}